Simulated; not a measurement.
{"formula": "Na6MnSe4", "space_group": "P6_3mc", "property": "piezoelectric response", "method": {"name": "r²SCAN+rVV10, from the Berry phases and stresses of strained cells, the Born charges and the vibrations at Γ, at 0 K, with those charges from Berry phases, and with the electronic permittivity in HSE06, in its magnetic order and averaged over that order's domains", "program": "dft", "known_error": "In our tests of r²SCAN on three crystals like wurtzite, d₃₃ was 2 to 20% from the measured one, and a soft crystal's coefficients, or those whose electrons' and atoms' parts largely cancel, can be much further off; none of those tests was on a magnet."}, "notes": ["The coefficients are the independent ones of one structural domain, in Voigt's notation, with x along a and y in the plane of a and b. e is for a held strain, and d for a free crystal. Both change sign in the inverted crystal.", "The remaining notes are on the crystal's structure and ground state.", "Without a U, the gap in r²SCAN+rVV10 of a compound with moments on an open d shell can be several times too narrow.", "r²SCAN+rVV10 can choose the wrong magnetic order, or give one to a crystal that really has none."], "caution": "Some of these results are doubtful; see the notes after them.", "structure": {"cell": {"a": 9.308, "c": 7.144}, "sites": [["Na", "6c", 0.1476, 0.8524, 0], ["Na", "6c", 0.4702, 0.5298, 0.3298], ["Mn", "2b", "1/3", "2/3", 0.7099], ["Se", "2b", "1/3", "2/3", 0.0635], ["Se", "6c", 0.1849, 0.8151, 0.6011]], "relaxed_in": "r²SCAN+rVV10", "starting_structure": "a measured one from the Crystallography Open Database"}, "values": {"largest_longitudinal_e_C_per_m2": 0.37, "largest_longitudinal_d_pC_per_N": 13.6, "largest_shear_d_pC_per_N": 16.6, "size_of_hydrostatic_d_pC_per_N": 3.1, "largest_longitudinal_g_mV_m_per_N": 168, "largest_thickness_coupling_k2_percent": 4.2, "largest_shear_thickness_coupling_k2_percent": 5.1, "largest_clamped_film_e31f_C_per_m2": 0.31, "largest_harvesting_figure_GPa": 1.3, "e_C_per_m2": {"e15": 0.12, "e31": 0.15, "e33": -0.37}, "d_pC_per_N": {"d15": 9.8, "d31": 5.2, "d33": -13.6}, "elastic_constants_GPa": {"C11": 49.0, "C12": 27.2, "C13": 18.3, "C33": 41.1, "C44": 11.8}}, "ground_state": {"method": "r²SCAN+rVV10", "program": "dft", "energy_above_hull_meV_per_atom": 0, "magnetic_order": "antiferromagnetic"}, "notes_on_the_results": {"notes": ["Those differ slightly, which adds to the error of any difference between the runs, and can by itself fail a check.", "Perturbation theory here doesn't take r²SCAN with spin, so the electronic permittivity, on which k² and g rest in part, is HSE06's. The field's k-mesh was a little too coarse. So HSE06's response is corrected by half of the change that PBEsol+U shows from that mesh to a converged one, since HSE06's electronic permittivity changed by about that share in our tests. Uncorrected, the mean electronic permittivity is 3.88. In our tests HSE06's electronic permittivity was 5% below the measured one in MnO, and 7 to 25% below PBEsol+U's in four oxides.", "The longitudinal e is largest in size along c, at −0.37 C/m². Of that, −0.11 comes from the electrons with the atoms held, and −0.26 from the atoms' shifts, to which the vibration at 127 cm⁻¹ (72% Na and 28% Se, by kinetic energy) gives −0.34.", "A plate's most nearly longitudinal thickness vibration has a coupling k² of up to 4.2%, with the plate's normal along c. Along it, the static permittivity with the cell held is 8.4, and the stiffness against stretching is 41 GPa. A shear thickness vibration's k² is up to 5.1%, with the normal along any direction 32° from c. Its motion is along (x, y, z) = (0.83, 0.00, −0.55) if the normal lies between x and z, with an e of 0.23 C/m² in size and a stiffness at zero field of 13.0 GPa. The static permittivity along that normal is 8.3.", "In a film that its substrate holds in the plane, the transverse coefficient e₃₁,f, which is the charge on its faces for a stretch in the plane, is up to 0.31 C/m² in size, with the film's normal along c. With that normal, e₃₁,f is +0.31 C/m² for any stretch in the plane. Of the +0.31, +0.09 comes from the electrons with the atoms held, and +0.22 from the atoms' shifts, to which the vibration at 127 cm⁻¹ (72% Na and 28% Se, by kinetic energy) gives +0.28. The harvesting figure e₃₁,f²/ε is up to 1.3 GPa, with the normal along c, where the film's relative permittivity is 8.7.", "In size, the largest longitudinal d is 13.6 pC/N, along c. The largest voltage coefficient g of a plate with electrodes on its faces, which is d over the free crystal's permittivity, both along its normal, is 168 mV m/N, along c. The largest shear coefficient of any cut is 16.6 pC/N in size, with the field along any direction 32° from c, and the shear in a plane that contains the field. The hydrostatic coefficient, which is the polarisation that an equal pressure on all sides gives, is 3.1 pC/N in size. For a field along the polar axis, in whichever sense gives the larger result, the least of the three principal strain coefficients is −5.2 pC/N.", "For comparison, the crystal was relaxed again and calculated wholly in PBEsol, with a U of 3.9 eV on Mn, without dispersion forces. Its volume there is 1.7% larger. Its gap on the k-mesh is then 1.67 eV. That gives a largest longitudinal e of 0.33 C/m² and d of 13.6 pC/N. That relaxation, and any run in PBEsol with phonons or Berry phases, count in this record's times, but not in its values."]}, "run_times": {"this_property": ["r²SCAN+rVV10 finite-difference Γ-point phonons with their ground state (44 atoms, 3×3×3 k-mesh, spin-polarised): 55 min on 16 vCPUs (AMD EPYC).", "r²SCAN+rVV10 single point with Berry-phase polarisation, 86 runs (44 atoms, spin-polarised): from 31 s (3×3×3 k-mesh) to 11 min (4×4×4 k-mesh) on 16 vCPUs, summing to 5.8 h.", "HSE06 single point (44 atoms, 4 k-points, spin-polarised): 3.6 min on 16 vCPUs (Intel Xeon).", "HSE06 DFPT permittivity and Born charges with their ground state (44 atoms, 4 k-points, spin-polarised): 1.7 h on 32 vCPUs (Intel Xeon).", "PBEsol+U single point, 3 runs (44 atoms, spin-polarised): from 21 s (16 k-points) to 65 s (45 k-points) on 16 vCPUs, summing to 2.2 min.", "PBEsol+U single point with band energies, 4 runs (44 atoms, 45 k-points, spin-polarised): from 47 s (bands at 5 k-points) to 3.1 min (bands at 50 k-points) on 16 vCPUs, summing to 7.0 min.", "PBEsol+U DFPT permittivity and Born charges with their ground state (44 atoms, 4 k-points, spin-polarised): 14 min on 16 vCPUs (Intel Xeon).", "PBEsol+U DFPT permittivity and Born charges with their ground state (44 atoms, 3×3×3 k-mesh, further k-points of its own for the field's response, spin-polarised): 10 min on 16 vCPUs (Intel Xeon).", "PBEsol+U relaxation (44 atoms, 16 k-points, spin-polarised, 5 steps): 36 s on 16 vCPUs (AMD EPYC).", "PBEsol+U DFPT Γ-point phonons, permittivity and Born charges with their ground state (44 atoms, 3×3×3 k-mesh, further k-points of its own for the field's response, spin-polarised): 22 min on 32 vCPUs (Intel Xeon).", "PBEsol+U single point with Berry-phase polarisation, 9 runs (44 atoms, 4×4×4 k-mesh, spin-polarised): 67 s to 3.8 min each on 16 vCPUs, summing to 21 min.", "Together these used 189 vCPU-hours."]}}